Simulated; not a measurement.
{"formula": "C4H6CuN6S2", "space_group": "P2_1/c", "property": "electric field gradients and quadrupole couplings", "method": {"name": "r²SCAN+rVV10", "program": "dft", "known_error": "In our tests on 74 crystals, none a known magnet or with a U, 83 quadrupole couplings lay typically 10% from the measured ones, but small ones can be far off, and in four salts with nearly degenerate d orbitals Fe's Mössbauer splittings were mostly 1.6 to 3 times too large."}, "notes": ["The gradients are for atoms at rest. Vzz is the tensor's principal value of largest size. A coupling is the size of eQVzz/h, for the isotope's tabulated quadrupole moment Q (Stone, IAEA, INDC(NDS)-0833, 2021). A site's number counts its element's sites in the structure's order.", "The gradients are those of the magnetic state, whose order, uneven filling of the orbitals or slight distortion can give a site a gradient or an asymmetry that the structure's symmetry forbids. Where it makes a site's atoms differ, the largest is given. An NQR line leaves out the hyperfine field of that order, which would split it.", "Our tests had no ²H, and no ¹⁴N in a molecule. Where water or a CH₃, NH₃ or NH₄ group turns, a measured coupling is an average, and can be far smaller.", "The remaining notes are on the crystal's structure and ground state.", "Without a U, the gap in r²SCAN+rVV10 of a compound with moments on an open d shell can be several times too narrow.", "r²SCAN+rVV10 can choose the wrong magnetic order, or give one to a crystal that really has none."], "caution": "Some of these results are doubtful; see the notes after them.", "values": {"sites": {"Cu": {"Vzz_1e21_V_per_m2": -3.73, "asymmetry": 0.95, "Vzz_axis": "at 86° to its shortest bond (to N)", "isotope": "63Cu", "quadrupole_coupling_size_MHz": 19.8, "highest_NQR_line_MHz": 11.3}, "C1": {"Vzz_1e21_V_per_m2": 2.31, "asymmetry": 0.44}, "C2": {"Vzz_1e21_V_per_m2": 2.57, "asymmetry": 0.36}, "C3": {"Vzz_1e21_V_per_m2": 2.18, "asymmetry": 0.94}, "C4": {"Vzz_1e21_V_per_m2": -1.8, "asymmetry": 0.7}, "N1": {"Vzz_1e21_V_per_m2": -6.99, "asymmetry": 0.39, "isotope": "14N", "quadrupole_coupling_size_MHz": 3.46, "highest_NQR_line_MHz": 2.93}, "N2": {"Vzz_1e21_V_per_m2": -6.11, "asymmetry": 0.45, "isotope": "14N", "quadrupole_coupling_size_MHz": 3.02, "highest_NQR_line_MHz": 2.6}, "N3": {"Vzz_1e21_V_per_m2": 7.78, "asymmetry": 0.44, "isotope": "14N", "quadrupole_coupling_size_MHz": 3.84, "highest_NQR_line_MHz": 3.31}, "N4": {"Vzz_1e21_V_per_m2": 7.78, "asymmetry": 0.41, "isotope": "14N", "quadrupole_coupling_size_MHz": 3.84, "highest_NQR_line_MHz": 3.28}, "N5": {"Vzz_1e21_V_per_m2": -6.05, "asymmetry": 0.66, "isotope": "14N", "quadrupole_coupling_size_MHz": 2.99, "highest_NQR_line_MHz": 2.74}, "N6": {"Vzz_1e21_V_per_m2": -6.55, "asymmetry": 0.29, "isotope": "14N", "quadrupole_coupling_size_MHz": 3.24, "highest_NQR_line_MHz": 2.66}, "H1": {"Vzz_1e21_V_per_m2": 3.66, "asymmetry": 0.15, "isotope": "2H", "quadrupole_coupling_size_MHz": 0.253, "highest_NQR_line_MHz": 0.199}, "H2": {"Vzz_1e21_V_per_m2": 3.43, "asymmetry": 0.17, "isotope": "2H", "quadrupole_coupling_size_MHz": 0.237, "highest_NQR_line_MHz": 0.188}, "H3": {"Vzz_1e21_V_per_m2": 2.78, "asymmetry": 0.09, "isotope": "2H", "quadrupole_coupling_size_MHz": 0.192, "highest_NQR_line_MHz": 0.148}, "H4": {"Vzz_1e21_V_per_m2": 2.74, "asymmetry": 0.08, "isotope": "2H", "quadrupole_coupling_size_MHz": 0.189, "highest_NQR_line_MHz": 0.146}, "H5": {"Vzz_1e21_V_per_m2": 2.85, "asymmetry": 0.17, "isotope": "2H", "quadrupole_coupling_size_MHz": 0.197, "highest_NQR_line_MHz": 0.156}, "H6": {"Vzz_1e21_V_per_m2": 2.74, "asymmetry": 0.22, "isotope": "2H", "quadrupole_coupling_size_MHz": 0.19, "highest_NQR_line_MHz": 0.153}, "S1": {"Vzz_1e21_V_per_m2": 19.3, "asymmetry": 0.33, "isotope": "33S", "quadrupole_coupling_size_MHz": 32.4, "highest_NQR_line_MHz": 16.5}, "S2": {"Vzz_1e21_V_per_m2": 18.5, "asymmetry": 0.23, "isotope": "33S", "quadrupole_coupling_size_MHz": 31.0, "highest_NQR_line_MHz": 15.6}}}, "structure": {"cell": {"a": 6.69, "b": 3.836, "c": 31.984, "beta": 92.65}, "sites": [["Cu", "4e", 0.243, 0.0101, 0.3747], ["C", "4e", 0.2675, 0.109, 0.7941], ["C", "4e", 0.2643, 0.7404, 0.4618], ["C", "4e", 0.3814, 0.1252, 0.6539], ["C", "4e", 0.3811, 0.2154, 0.1133], ["N", "4e", 0.2254, 0.5579, 0.2576], ["N", "4e", 0.2369, 0.6552, 0.5013], ["N", "4e", 0.438, 0.2158, 0.2981], ["N", "4e", 0.4406, 0.6542, 0.4463], ["N", "4e", 0.4569, 0.0452, 0.3347], ["N", "4e", 0.4582, 0.7333, 0.9075], ["H", "4e", 0.1137, 0.7351, 0.2574], ["H", "4e", 0.1125, 0.7359, 0.5155], ["H", "4e", 0.2532, 0.0724, 0.1001], ["H", "4e", 0.2529, 0.1405, 0.6733], ["H", "4e", 0.3428, 0.613, 0.239], ["H", "4e", 0.3512, 0.5454, 0.5195], ["S", "4e", 0.0709, 0.5534, 0.933], ["S", "4e", 0.0907, 0.0817, 0.8328]], "relaxed_in": "r²SCAN+rVV10", "starting_structure": "a measured one from the Crystallography Open Database"}, "ground_state": {"method": "r²SCAN+rVV10", "program": "dft", "energy_above_hull_meV_per_atom": 229, "magnetic_order": "antiferromagnetic"}, "notes_on_the_results": {"notes": ["By Löwdin's projections, Cu's d orbitals hold 9.44 electrons, and dxy + dx²−y² − (dxz + dyz)/2 − dz² is −0.42, with z along the axis of Vzz. These counts move charge from anions to cations, so they compare only between sites with like neighbours, and to about 0.03 electron. A positive imbalance makes Vzz more positive, but uneven p orbitals, which aren't counted, often outweigh it.", "Where the asymmetry is near 1, Vzz's sign and axis say little."]}, "run_times": {"this_property": ["r²SCAN+rVV10 single point with electric field gradients (152 atoms, 28 k-points, spin-polarised): 6.0 min on 16 vCPUs (Intel Xeon).", "r²SCAN+rVV10 single point (152 atoms, 28 k-points, spin-polarised): 8.2 min on 16 vCPUs (Intel Xeon).", "Together these used 3.8 vCPU-hours."]}}